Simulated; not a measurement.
{"formula": "TiCrFeGa", "space_group": "F-43m", "property": "magnetocrystalline anisotropy and orbital moments", "method": {"name": "r²SCAN with spin–orbit coupling, by second variation with a local stand-in for r²SCAN's exchange–correlation kernel in the spins' response", "program": "dft", "known_error": "Our tests hardly cover such a crystal, and so don't give its error."}, "notes": ["The crystal and its order are cubic, so to second order in the coupling no direction is favoured. The fourth-order constant that is left isn't calculated.", "Orbital moments are means over a site's atoms, within atomic spheres, in second variation, and positive where parallel to the atom's spin.", "The finest k-mesh has 343 points, with 42 empty bands and a smearing of 0.05 eV.", "The remaining notes are on the crystal's structure and ground state.", "r²SCAN puts the magnetic metals Cr, Fe and Co too low in energy beside many of their compounds, so one that has been made can seem unstable, most of all where that element is among its competing phases.", "r²SCAN can choose the wrong magnetic order, or give one to a crystal that really has none."], "caution": "Some of these results are doubtful; see the notes after them.", "values": {"anisotropy_constant_MJ_per_m3": null, "spin_magnetisation_T": 0.66, "orbital_moments_μB": {"spins along a": {"Ti": -0.006, "Cr": -0.008, "Fe": 0.003}}}, "structure": {"cell": {"a": 5.953}, "sites": [["Ti", "4a", 0, 0, 0], ["Cr", "4c", 0.25, 0.25, 0.25], ["Fe", "4d", 0.75, 0.75, 0.75], ["Ga", "4b", 0.5, 0.5, 0.5]], "relaxed_in": "r²SCAN", "starting_structure": "a calculated one from the Open Quantum Materials Database"}, "ground_state": {"method": "r²SCAN", "program": "dft", "energy_above_hull_meV_per_atom": 58, "magnetic_order": "ferromagnetic"}, "notes_on_the_results": {"notes": ["These values may be far off, even in sign, since it is an insulator whose Cr has three d electrons, but doesn't lie in an octahedron of anions.", "Spin–orbit coupling is added to the collinear state by second variation. In r²SCAN the spin moments within atomic spheres are Ti −0.15, Cr 3.01, Fe −0.10, Ga −0.03 μB. Without spin–orbit coupling, and on a rough k-mesh, the gap is about 0.3 eV.", "The remaining notes are on the crystal's structure and ground state.", "Calculated moments can open a gap as narrow as this crystal's in one that is really a metal, as r²SCAN's do in TaSe₂, though a real gap may also be wider."]}, "run_times": {"this_property": ["r²SCAN single point with force-theorem magnetic anisotropy (4 atoms, 7×7×7 k-mesh, spin-polarised): 18 s on 4 vCPUs (AMD EPYC)."]}}